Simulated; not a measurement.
{"material": "amorphous Hf₀.₉Y₀.₁O₁.₉₅ on Ge", "family": "amorphous insulators on silicon, germanium and other cubic channels", "design": {"channel": "Ge", "host": "Hf", "guest": "Y", "share": 0.1, "nitrogen": 0}, "what": "one periodic stack of amorphous Hf₀.₉Y₀.₁O₁.₉₅ and Ge(001), with two interfaces", "formula": "Hf37Y4Ge88O96", "method": "A stack is periodic, with two abrupt interfaces on Ge(001), and has no native oxide, interlayer, hydrogen or fixed charge. The insulator has just enough extra anions to take the electrons of the faces' cut bonds. The insulator was melted and quenched between the faces by the learned potential PET-MAD, with every mass set to 25 u, under restraints that keep the channel whole, its back bonds free of anions, the anions apart and the film unpolarised. Then r²SCAN relaxed it for up to about eight steps at one k-point, with the channel's inner planes held, and lined up the two sides by the potentials at their atoms. The insulator's edges are medians over 6 cells of the glass alone, which PET-MAD quenched and r²SCAN relaxed. They are from PBE0 with 1/ε∞ of exact exchange, in one snapshot of PET-MAD's zero-point and 300 K vibrations. The channel's edges are HSE06's at r²SCAN's lattice, with the valence edge raised as spin–orbit coupling raises r²SCAN's. The code is our DFT code, but for the channel's lattice and spin–orbit shift and the glass's ε∞, which are VASP's.", "check_against_measurements": {"summary": "This method failed its check, against internal photoemission from one group on 12 channels and photoemission from seven groups on silicon. Between channels, a change in the insulator's conduction edge over the channel's valence edge was 0.68 eV off (root mean square), where 0.5 was allowed and predicting no change gives 0.70. A change of insulator was 0.69 eV off for electrons, against 0.64, and 0.87 for holes, against 0.92. Without silica, both were about twice as far off as predicting no change. Against internal photoemission, the conduction edges of insulators other than silica lay 0.5 eV too low on silicon, on average, and 0.5 eV too high on germanium. Barriers for holes were 0.7 eV too high on average, and Al₂O₃'s and HfO₂'s on silicon 0.9 to 2.3 eV too high. Nine of the alloy channels weren't compared, SiGe among them. The channel's gap, which the barrier for electrons subtracts, is unchecked, as are the density, the permittivity and the bonds.", "properties": {}}, "caveats": ["The potential feels no long-range field, and it sets where the ions near the interface end up, and so the interface's dipole. Melting eight pairs again in r²SCAN moved their mean barriers by up to 0.7 eV, and the standard errors leave that out.", "A stack has a gap if r²SCAN gives it over 0.3 eV at its one k-point. The others are averaged in, and the mean is unsound if they are the majority.", "By our own rule, a cell is partly crystallised if its cations' strongest Bragg peak is over half a perfect crystal's. Glassy ones have 0.15 to 0.4 of it, and some lie between.", "The hybrid's gaps of these glasses can miss those of real films by about 2 eV either way. Silica's is 9.9 eV against a measured 8.9 (Afanas'ev and Stesmans, 2000)."], "against_photoemission": "This very pair wasn't compared. In the check's HfO₂ on Ge, the insulator's conduction edge over the channel's valence edge is 0.52 eV above one group's measured value, and the barrier for holes is within 0.1 eV of what follows from that group's gap of the insulator. This design may miss by another amount.", "this_stack": {"electron_barrier_ev": 2.148, "hole_barrier_ev": 3.399, "r2scan_gap_at_one_k_point_ev": 0.22}, "mean_of_all_stacks": {"electron_barrier_ev": 2.631, "hole_barrier_ev": 2.916, "percent_with_a_gap": 80.0}, "partly_crystallised": false, "strongest_bragg_peak_of_the_cations": 0.206, "mean_atom_of_the_channel_faces": {"bonds_to_insulator_anions": 2.125, "bonds_to_insulator_cations": 0.0, "bonds_along_the_face": 0.0, "share_with_under_four_bonds": 0.0}, "largest_force_left_ev_angstrom": 0.222, "quench_ps": 13.8, "structure_from_learned_potential": {"lattice_angstrom": [[11.361, 0.0, 0.0], [0.0, 11.361, 0.0], [0.0, 0.0, 30.612]], "sites_fractional": [["Ge", 0.037, 0.0412, 0.467], ["Ge", 0.2457, 0.2457, 0.4623], ["Ge", 0.0131, 0.5143, 0.4537], ["Ge", 0.2449, 0.7224, 0.4687], ["Ge", 0.5367, 0.0334, 0.4634], ["Ge", 0.7468, 0.2426, 0.4681], ["Ge", 0.5204, 0.5151, 0.4683], ["Ge", 0.7153, 0.7482, 0.4658], ["Ge", 0.1298, 0.3716, 0.4133], ["Ge", 0.3825, 0.129, 0.419], ["Ge", 0.1357, 0.8816, 0.4246], ["Ge", 0.3802, 0.6173, 0.4191], ["Ge", 0.6317, 0.3769, 0.421], ["Ge", 0.8845, 0.1321, 0.4199], ["Ge", 0.6275, 0.8866, 0.415], ["Ge", 0.865, 0.6383, 0.4194], ["Ge", 0.9994, 0.2513, 0.3701], ["Ge", 0.2563, 0.0002, 0.3736], ["Ge", 0.0035, 0.7582, 0.3748], ["Ge", 0.2531, 0.5017, 0.3705], ["Ge", 0.5037, 0.2557, 0.3728], ["Ge", 0.7591, 0.0065, 0.3717], ["Ge", 0.4996, 0.7525, 0.3725], ["Ge", 0.7506, 0.503, 0.3727], ["Ge", 0.125, 0.125, 0.3247], ["Ge", 0.375, 0.375, 0.3247], ["Ge", 0.125, 0.625, 0.3247], ["Ge", 0.375, 0.875, 0.3247], ["Ge", 0.625, 0.125, 0.3247], ["Ge", 0.875, 0.375, 0.3247], ["Ge", 0.625, 0.625, 0.3247], ["Ge", 0.875, 0.875, 0.3247], ["Ge", 0.0, 0.0, 0.2783], ["Ge", 0.25, 0.25, 0.2783], ["Ge", 0.0, 0.5, 0.2783], ["Ge", 0.25, 0.75, 0.2783], ["Ge", 0.5, 0.0, 0.2783], ["Ge", 0.75, 0.25, 0.2783], ["Ge", 0.5, 0.5, 0.2783], ["Ge", 0.75, 0.75, 0.2783], ["Ge", 0.125, 0.375, 0.232], ["Ge", 0.375, 0.125, 0.232], ["Ge", 0.125, 0.875, 0.232], ["Ge", 0.375, 0.625, 0.232], ["Ge", 0.625, 0.375, 0.232], ["Ge", 0.875, 0.125, 0.232], ["Ge", 0.625, 0.875, 0.232], ["Ge", 0.875, 0.625, 0.232], ["Ge", 0.0, 0.25, 0.1856], ["Ge", 0.25, 0.0, 0.1856], ["Ge", 0.0, 0.75, 0.1856], ["Ge", 0.25, 0.5, 0.1856], ["Ge", 0.5, 0.25, 0.1856], ["Ge", 0.75, 0.0, 0.1856], ["Ge", 0.5, 0.75, 0.1856], ["Ge", 0.75, 0.5, 0.1856], ["Ge", 0.125, 0.125, 0.1392], ["Ge", 0.375, 0.375, 0.1392], ["Ge", 0.125, 0.625, 0.1392], ["Ge", 0.375, 0.875, 0.1392], ["Ge", 0.625, 0.125, 0.1392], ["Ge", 0.875, 0.375, 0.1392], ["Ge", 0.625, 0.625, 0.1392], ["Ge", 0.875, 0.875, 0.1392], ["Ge", 0.0012, 0.0028, 0.0902], ["Ge", 0.2456, 0.2499, 0.0933], ["Ge", 0.9939, 0.5057, 0.0923], ["Ge", 0.2505, 0.7504, 0.0907], ["Ge", 0.5078, 0.9921, 0.0902], ["Ge", 0.7476, 0.2489, 0.0901], ["Ge", 0.5015, 0.5047, 0.094], ["Ge", 0.7427, 0.7502, 0.0891], ["Ge", 0.1127, 0.3732, 0.0491], ["Ge", 0.379, 0.1247, 0.0497], ["Ge", 0.1199, 0.8689, 0.0421], ["Ge", 0.379, 0.6247, 0.0467], ["Ge", 0.6155, 0.3782, 0.0465], ["Ge", 0.8729, 0.1222, 0.0421], ["Ge", 0.6187, 0.8674, 0.0364], ["Ge", 0.8611, 0.6165, 0.0427], ["Ge", 0.9923, 0.258, 0.9969], ["Ge", 0.2615, 0.0541, 0.9889], ["Ge", 0.9746, 0.7578, 0.0012], ["Ge", 0.2639, 0.4769, 0.0091], ["Ge", 0.4678, 0.2752, 0.003], ["Ge", 0.7744, 0.9754, 0.9942], ["Ge", 0.4785, 0.7413, 0.9881], ["Ge", 0.7568, 0.4682, 0.9961], ["O", 0.8004, 0.6339, 0.7185], ["Hf", 0.7583, 0.0301, 0.6509], ["O", 0.5148, 0.661, 0.8596], ["O", 0.7441, 0.163, 0.6095], ["O", 0.9818, 0.5768, 0.8126], ["O", 0.5254, 0.7282, 0.5685], ["Hf", 0.0472, 0.9717, 0.674], ["Hf", 0.0933, 0.2184, 0.8139], ["O", 0.2154, 0.3656, 0.814], ["O", 0.8186, 0.7629, 0.8059], ["O", 0.3184, 0.7598, 0.811], ["O", 0.5813, 0.1478, 0.7739], ["O", 0.0963, 0.8046, 0.6788], ["O", 0.496, 0.4791, 0.5241], ["Hf", 0.5874, 0.5223, 0.8143], ["O", 0.1486, 0.1665, 0.9856], ["Hf", 0.3758, 0.3675, 0.561], ["O", 0.3758, 0.0574, 0.6726], ["O", 0.7492, 0.9911, 0.8294], ["O", 0.0943, 0.8426, 0.7954], ["O", 0.7473, 0.7291, 0.901], ["Hf", 0.6293, 0.5969, 0.9077], ["Hf", 0.3237, 0.0467, 0.606], ["O", 0.5474, 0.2336, 0.9565], ["O", 0.049, 0.7263, 0.9516], ["O", 0.7366, 0.2771, 0.8871], ["O", 0.2576, 0.9181, 0.8817], ["O", 0.774, 0.3499, 0.6898], ["O", 0.0163, 0.2755, 0.9368], ["O", 0.4098, 0.5501, 0.6014], ["O", 0.9548, 0.3306, 0.8412], ["O", 0.1871, 0.4157, 0.9036], ["O", 0.5127, 0.1219, 0.8619], ["O", 0.6578, 0.149, 0.6851], ["Hf", 0.2433, 0.9357, 0.7793], ["O", 0.3571, 0.8574, 0.7317], ["Hf", 0.4694, 0.5098, 0.666], ["O", 0.3574, 0.1981, 0.5774], ["O", 0.1567, 0.1632, 0.8768], ["O", 0.9506, 0.5303, 0.9033], ["Hf", 0.8685, 0.5163, 0.6749], ["O", 0.9398, 0.4391, 0.7386], ["Hf", 0.5875, 0.8899, 0.5602], ["O", 0.011, 0.7255, 0.5593], ["Y", 0.2359, 0.6799, 0.6906], ["O", 0.4019, 0.9593, 0.8203], ["O", 0.3247, 0.3323, 0.499], ["O", 0.5754, 0.869, 0.7668], ["Hf", 0.1151, 0.5827, 0.5464], ["O", 0.8282, 0.2516, 0.7636], ["O", 0.2438, 0.5966, 0.8631], ["O", 0.4974, 0.965, 0.6125], ["O", 0.6101, 0.586, 0.6433], ["O", 0.8952, 0.8804, 0.9754], ["Hf", 0.877, 0.3657, 0.9076], ["O", 0.6096, 0.6534, 0.7739], ["O", 0.6423, 0.1345, 0.4855], ["Hf", 0.5769, 0.0113, 0.8107], ["Hf", 0.739, 0.7769, 0.7427], ["Hf", 0.9405, 0.2649, 0.7112], ["O", 0.5953, 0.6523, 0.4743], ["O", 0.9147, 0.8827, 0.8724], ["Hf", 0.1431, 0.6698, 0.8113], ["O", 0.1968, 0.6056, 0.7559], ["O", 0.2032, 0.2795, 0.6561], ["Hf", 0.6677, 0.2976, 0.6374], ["Hf", 0.7393, 0.9082, 0.8893], ["O", 0.572, 0.6287, 0.9663], ["Hf", 0.5653, 0.265, 0.8949], ["Hf", 0.1359, 0.4345, 0.637], ["Y", 0.8869, 0.8767, 0.5558], ["O", 0.3497, 0.2572, 0.7351], ["O", 0.9936, 0.4765, 0.5096], ["Hf", 0.2454, 0.1661, 0.701], ["O", 0.3615, 0.2732, 0.8849], ["Hf", 0.1188, 0.5816, 0.9142], ["O", 0.1641, 0.0098, 0.7268], ["Hf", 0.6558, 0.2672, 0.7366], ["Hf", 0.3248, 0.4335, 0.8568], ["Hf", 0.4115, 0.8105, 0.8727], ["Y", 0.0807, 0.8846, 0.9126], ["Hf", 0.9147, 0.9297, 0.8023], ["O", 0.7547, 0.5375, 0.8475], ["O", 0.7304, 0.9356, 0.5932], ["O", 0.7302, 0.0122, 0.94], ["O", 0.7727, 0.4243, 0.612], ["O", 0.8639, 0.3576, 0.9802], ["O", 0.9941, 0.079, 0.8081], ["O", 0.1741, 0.9234, 0.9852], ["O", 0.4132, 0.7857, 0.9375], ["O", 0.4977, 0.9605, 0.5117], ["O", 0.654, 0.8919, 0.6842], ["O", 0.1208, 0.6203, 0.4749], ["Hf", 0.886, 0.6716, 0.8571], ["O", 0.0637, 0.72, 0.872], ["O", 0.2726, 0.684, 0.5257], ["O", 0.7338, 0.4761, 0.9371], ["O", 0.6796, 0.408, 0.7807], ["O", 0.049, 0.5755, 0.6715], ["O", 0.2801, 0.4911, 0.6759], ["O", 0.803, 0.3107, 0.5149], ["O", 0.9836, 0.3611, 0.6591], ["O", 0.8654, 0.9031, 0.7407], ["O", 0.9662, 0.9921, 0.5129], ["O", 0.9127, 0.0969, 0.6812], ["Hf", 0.8551, 0.4418, 0.5545], ["O", 0.2401, 0.1002, 0.8057], ["O", 0.8542, 0.6524, 0.6334], ["Hf", 0.0097, 0.7153, 0.6281], ["O", 0.547, 0.3673, 0.6921], ["Hf", 0.3438, 0.7302, 0.587], ["O", 0.2971, 0.8964, 0.5749], ["O", 0.427, 0.6194, 0.7184], ["O", 0.7411, 0.5614, 0.5415], ["O", 0.3862, 0.7755, 0.6507], ["O", 0.0978, 0.2417, 0.7443], ["O", 0.5314, 0.4398, 0.8771], ["Hf", 0.451, 0.7344, 0.7669], ["Hf", 0.8634, 0.4225, 0.7947], ["Hf", 0.3269, 0.0858, 0.8652], ["O", 0.1648, 0.0483, 0.6379], ["O", 0.7272, 0.8226, 0.5171], ["O", 0.3381, 0.3528, 0.9785], ["O", 0.1431, 0.1459, 0.4869], ["O", 0.3161, 0.0988, 0.9363], ["O", 0.2066, 0.5697, 0.9693], ["O", 0.1875, 0.6561, 0.6092], ["O", 0.9424, 0.8966, 0.627], ["Hf", 0.2049, 0.2556, 0.9294], ["O", 0.5679, 0.8923, 0.8718], ["O", 0.5381, 0.3746, 0.6], ["Y", 0.2862, 0.4263, 0.7492], ["Hf", 0.5953, 0.5551, 0.5799], ["Hf", 0.4777, 0.9104, 0.6762], ["O", 0.4171, 0.4858, 0.8003], ["O", 0.0049, 0.5007, 0.5899], ["O", 0.2154, 0.4359, 0.5736]]}, "structure_after_r2scan": {"lattice_angstrom": [[11.361, 0.0, 0.0], [0.0, 11.361, 0.0], [0.0, 0.0, 30.612]], "sites_fractional": [["Ge", 0.0398, 0.0383, 0.4655], ["Ge", 0.2468, 0.2417, 0.4622], ["Ge", 0.0203, 0.5176, 0.4538], ["Ge", 0.2532, 0.7244, 0.4695], ["Ge", 0.5443, 0.0344, 0.4651], ["Ge", 0.7525, 0.2442, 0.4654], ["Ge", 0.5252, 0.5103, 0.4699], ["Ge", 0.7135, 0.7444, 0.4672], ["Ge", 0.1336, 0.3729, 0.4141], ["Ge", 0.3867, 0.1274, 0.4201], ["Ge", 0.1399, 0.881, 0.4242], ["Ge", 0.3836, 0.6147, 0.4206], ["Ge", 0.6354, 0.3779, 0.4205], ["Ge", 0.8883, 0.1303, 0.4191], ["Ge", 0.6299, 0.885, 0.4162], ["Ge", 0.8679, 0.6375, 0.4209], ["Ge", 0.002, 0.2532, 0.3697], ["Ge", 0.259, 0.0023, 0.3728], ["Ge", 0.0054, 0.7586, 0.3741], ["Ge", 0.2553, 0.5037, 0.3701], ["Ge", 0.5052, 0.2561, 0.3724], ["Ge", 0.7597, 0.0062, 0.3711], ["Ge", 0.5009, 0.752, 0.3725], ["Ge", 0.7532, 0.5053, 0.372], ["Ge", 0.125, 0.125, 0.3247], ["Ge", 0.375, 0.375, 0.3247], ["Ge", 0.125, 0.625, 0.3247], ["Ge", 0.375, 0.875, 0.3247], ["Ge", 0.625, 0.125, 0.3247], ["Ge", 0.875, 0.375, 0.3247], ["Ge", 0.625, 0.625, 0.3247], ["Ge", 0.875, 0.875, 0.3247], ["Ge", 0.0, 0.0, 0.2783], ["Ge", 0.25, 0.25, 0.2783], ["Ge", 0.0, 0.5, 0.2783], ["Ge", 0.25, 0.75, 0.2783], ["Ge", 0.5, 0.0, 0.2783], ["Ge", 0.75, 0.25, 0.2783], ["Ge", 0.5, 0.5, 0.2783], ["Ge", 0.75, 0.75, 0.2783], ["Ge", 0.125, 0.375, 0.232], ["Ge", 0.375, 0.125, 0.232], ["Ge", 0.125, 0.875, 0.232], ["Ge", 0.375, 0.625, 0.232], ["Ge", 0.625, 0.375, 0.232], ["Ge", 0.875, 0.125, 0.232], ["Ge", 0.625, 0.875, 0.232], ["Ge", 0.875, 0.625, 0.232], ["Ge", 0.0, 0.25, 0.1856], ["Ge", 0.25, 0.0, 0.1856], ["Ge", 0.0, 0.75, 0.1856], ["Ge", 0.25, 0.5, 0.1856], ["Ge", 0.5, 0.25, 0.1856], ["Ge", 0.75, 0.0, 0.1856], ["Ge", 0.5, 0.75, 0.1856], ["Ge", 0.75, 0.5, 0.1856], ["Ge", 0.125, 0.125, 0.1392], ["Ge", 0.375, 0.375, 0.1392], ["Ge", 0.125, 0.625, 0.1392], ["Ge", 0.375, 0.875, 0.1392], ["Ge", 0.625, 0.125, 0.1392], ["Ge", 0.875, 0.375, 0.1392], ["Ge", 0.625, 0.625, 0.1392], ["Ge", 0.875, 0.875, 0.1392], ["Ge", 0.0003, 0.0015, 0.0902], ["Ge", 0.2448, 0.2503, 0.0931], ["Ge", 0.995, 0.5038, 0.0921], ["Ge", 0.2515, 0.7493, 0.0911], ["Ge", 0.5073, 0.9922, 0.0907], ["Ge", 0.7477, 0.2469, 0.0899], ["Ge", 0.5024, 0.5034, 0.0939], ["Ge", 0.7422, 0.7485, 0.0894], ["Ge", 0.1111, 0.3706, 0.0477], ["Ge", 0.3723, 0.1177, 0.0503], ["Ge", 0.112, 0.8592, 0.0438], ["Ge", 0.3763, 0.6206, 0.0469], ["Ge", 0.6094, 0.3703, 0.0465], ["Ge", 0.8689, 0.1165, 0.0416], ["Ge", 0.614, 0.8625, 0.0377], ["Ge", 0.8532, 0.6072, 0.0434], ["Ge", 0.9888, 0.2524, 0.9978], ["Ge", 0.2541, 0.0464, 0.9902], ["Ge", 0.9684, 0.7488, 0.0024], ["Ge", 0.2626, 0.4745, 0.0073], ["Ge", 0.4624, 0.2663, 0.0029], ["Ge", 0.7696, 0.9672, 0.9944], ["Ge", 0.4783, 0.7349, 0.9891], ["Ge", 0.7504, 0.4588, 0.9964], ["O", 0.7964, 0.6076, 0.7267], ["Hf", 0.7626, 0.0094, 0.6517], ["O", 0.5001, 0.6453, 0.8661], ["O", 0.7489, 0.1467, 0.6123], ["O", 0.9742, 0.5666, 0.8113], ["O", 0.5387, 0.7149, 0.5736], ["Hf", 0.0595, 0.9594, 0.6707], ["Hf", 0.0813, 0.1986, 0.8171], ["O", 0.2024, 0.353, 0.8136], ["O", 0.8066, 0.7494, 0.8076], ["O", 0.3021, 0.7507, 0.816], ["O", 0.5779, 0.1401, 0.7767], ["O", 0.0959, 0.7911, 0.6785], ["O", 0.5065, 0.4657, 0.5265], ["Hf", 0.587, 0.5069, 0.8152], ["O", 0.1443, 0.1615, 0.9873], ["Hf", 0.3779, 0.3584, 0.5628], ["O", 0.3879, 0.0421, 0.6825], ["O", 0.7391, 0.9765, 0.8282], ["O", 0.0825, 0.828, 0.7951], ["O", 0.7403, 0.7188, 0.9026], ["Hf", 0.6234, 0.5867, 0.9087], ["Hf", 0.3546, 0.0334, 0.6118], ["O", 0.5401, 0.2256, 0.9559], ["O", 0.0398, 0.7133, 0.9523], ["O", 0.73, 0.2614, 0.8882], ["O", 0.2499, 0.9072, 0.8846], ["O", 0.7779, 0.3426, 0.6897], ["O", 0.0093, 0.2646, 0.9371], ["O", 0.4142, 0.5385, 0.6024], ["O", 0.9448, 0.3224, 0.8403], ["O", 0.1851, 0.4051, 0.9045], ["O", 0.5055, 0.104, 0.8623], ["O", 0.674, 0.1274, 0.6896], ["Hf", 0.2375, 0.9143, 0.781], ["O", 0.338, 0.8211, 0.7352], ["Hf", 0.4661, 0.4754, 0.6657], ["O", 0.3637, 0.1927, 0.5874], ["O", 0.1483, 0.1497, 0.8787], ["O", 0.9442, 0.5176, 0.9031], ["Hf", 0.8675, 0.509, 0.6785], ["O", 0.9668, 0.4231, 0.7374], ["Hf", 0.5868, 0.8829, 0.5645], ["O", 0.0156, 0.7212, 0.5591], ["Y", 0.242, 0.6694, 0.6871], ["O", 0.3922, 0.9466, 0.821], ["O", 0.3258, 0.3166, 0.503], ["O", 0.5568, 0.8687, 0.7579], ["Hf", 0.1233, 0.5819, 0.546], ["O", 0.8377, 0.244, 0.76], ["O", 0.2299, 0.578, 0.8611], ["O", 0.5247, 0.9656, 0.6234], ["O", 0.6107, 0.5564, 0.6481], ["O", 0.8919, 0.873, 0.9769], ["Hf", 0.868, 0.3542, 0.9079], ["O", 0.5905, 0.6511, 0.7787], ["O", 0.6471, 0.1408, 0.4849], ["Hf", 0.5667, 0.9927, 0.8082], ["Hf", 0.7242, 0.7611, 0.7422], ["Hf", 0.9497, 0.2511, 0.7061], ["O", 0.5915, 0.6513, 0.4766], ["O", 0.9052, 0.8656, 0.8729], ["Hf", 0.1342, 0.6581, 0.8112], ["O", 0.2173, 0.5992, 0.7572], ["O", 0.1615, 0.2715, 0.6725], ["Hf", 0.6723, 0.2831, 0.6383], ["Hf", 0.7302, 0.8961, 0.8884], ["O", 0.571, 0.6207, 0.9678], ["Hf", 0.5577, 0.2486, 0.8937], ["Hf", 0.1265, 0.425, 0.6358], ["Y", 0.8895, 0.8703, 0.5533], ["O", 0.333, 0.2614, 0.7369], ["O", 0.0019, 0.4764, 0.51], ["Hf", 0.2481, 0.1462, 0.7052], ["O", 0.3527, 0.2598, 0.8832], ["Hf", 0.1128, 0.5693, 0.9138], ["O", 0.161, 0.9953, 0.7279], ["Hf", 0.6604, 0.2491, 0.7375], ["Hf", 0.3165, 0.4207, 0.8533], ["Hf", 0.405, 0.7986, 0.874], ["Y", 0.0717, 0.8728, 0.9137], ["Hf", 0.9031, 0.9132, 0.8021], ["O", 0.7447, 0.5305, 0.8501], ["O", 0.737, 0.9209, 0.594], ["O", 0.7221, 0.9972, 0.9399], ["O", 0.759, 0.4117, 0.6058], ["O", 0.8601, 0.3507, 0.9806], ["O", 0.9805, 0.0624, 0.813], ["O", 0.1655, 0.9166, 0.9876], ["O", 0.4123, 0.7846, 0.9395], ["O", 0.5136, 0.968, 0.5157], ["O", 0.6652, 0.8593, 0.6848], ["O", 0.1279, 0.6221, 0.4764], ["Hf", 0.8775, 0.6617, 0.8583], ["O", 0.0586, 0.7085, 0.8722], ["O", 0.2803, 0.6798, 0.5278], ["O", 0.7249, 0.4615, 0.9374], ["O", 0.6826, 0.3981, 0.7801], ["O", 0.0523, 0.5626, 0.6727], ["O", 0.2736, 0.4721, 0.6736], ["O", 0.8075, 0.3158, 0.5123], ["O", 0.967, 0.3566, 0.653], ["O", 0.8505, 0.8864, 0.7417], ["O", 0.9698, 0.9869, 0.5117], ["O", 0.9248, 0.0807, 0.6802], ["Hf", 0.8591, 0.4422, 0.5527], ["O", 0.2289, 0.0832, 0.8068], ["O", 0.8525, 0.6452, 0.6388], ["Hf", 0.0092, 0.703, 0.6273], ["O", 0.5517, 0.3357, 0.6927], ["Hf", 0.3581, 0.7176, 0.5883], ["O", 0.3502, 0.8904, 0.5742], ["O", 0.4313, 0.6027, 0.7113], ["O", 0.7478, 0.5647, 0.5427], ["O", 0.3874, 0.7771, 0.6519], ["O", 0.0906, 0.2229, 0.7496], ["O", 0.5249, 0.4194, 0.8731], ["Hf", 0.4151, 0.6754, 0.7685], ["Hf", 0.867, 0.4119, 0.7908], ["Hf", 0.3194, 0.0726, 0.8657], ["O", 0.1888, 0.0365, 0.6397], ["O", 0.725, 0.82, 0.5183], ["O", 0.3357, 0.3475, 0.9785], ["O", 0.141, 0.1458, 0.4866], ["O", 0.3105, 0.0897, 0.938], ["O", 0.2144, 0.5685, 0.9661], ["O", 0.1937, 0.6539, 0.6101], ["O", 0.9515, 0.8857, 0.6247], ["Hf", 0.2001, 0.2459, 0.9299], ["O", 0.5627, 0.8748, 0.8683], ["O", 0.5321, 0.3597, 0.6051], ["Y", 0.2061, 0.3963, 0.7417], ["Hf", 0.6052, 0.5387, 0.583], ["Hf", 0.4859, 0.8907, 0.6876], ["O", 0.4105, 0.502, 0.8005], ["O", 0.006, 0.5081, 0.5908], ["O", 0.2151, 0.4261, 0.5756]]}, "definitions": "The barrier for holes is the channel's valence edge less the insulator's, and that for electrons is the insulator's conduction edge less the channel's. By our own rule, the glass's valence edge passes over one filled level for every 20 anions, which in oxides usually puts it 0.2 to 0.7 eV under the highest, and with nitrogen can put it further. Its conduction edge passes over up to as many empty levels that are spread over fewer than ten atoms.", "run_times": ["r²SCAN and HSE06 on the channel's crystal in our DFT code (8 atoms): 44 s on 16 vCPUs (Intel Xeon).", "melt, quench and vibrations of the glass with PET-MAD, 6 runs (106 atoms): 2,317 to 2,906 s each on 4 vCPUs (AMD EPYC).", "r²SCAN relaxation of the glass in our DFT code, 6 runs (106 atoms): 122 to 735 s each on 16 vCPUs (AMD EPYC, Intel Xeon).", "levels of the glass in our DFT code, once with HSE06 and twice with dielectric-dependent PBE0, 6 runs (106 atoms): 489 to 1,132 s each on 16 vCPUs (AMD EPYC, Intel Xeon).", "melt and quench of the insulator on the channel with PET-MAD, 10 runs (225 atoms): 771 to 1,167 s each on 16 vCPUs (AMD EPYC, Intel Xeon).", "r²SCAN relaxation of the stack in our DFT code, 10 runs (225 atoms): 442 to 1,958 s each on 16 vCPUs (AMD EPYC, Intel Xeon)."]}